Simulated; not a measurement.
{"formula": "NiPd2Cu3", "space_group": "P-1", "property": "magnetic ground state among collinear orders", "method": {"name": "r²SCAN", "program": "dft", "known_error": "On metals of V to Ni other than oxides and halides in our tests, it told rightly whether a magnet has a net moment or is an antiferromagnet in 82 of 96, made strong magnets' net moments 14% too large on average, and gave moments to 13 of 22 that have no magnetic order. Its competing phases and elements may have used any of our builds. Put on one zero, their energies agreed within 0.13 meV per atom in nine of ten, but about one magnetic run in fifty ended in another state."}, "notes": ["The moments are spins alone, and a site's is that within a sphere whose radius is about 0.4 of its atom's shortest bond.", "A label such as Pd1 counts that element's sites, in the structure's order.", "Plain r²SCAN's moments in the antiferromagnetic metals that we tested were about right where the measured ones are large, but 1 to 2 μB too high where those are about 2 μB or less. Plain r²SCAN also gives moments, small or large, to many metals that have no magnetic order."], "caution": "Some of these results are doubtful; see the notes after them.", "structure": {"cell": {"a": 4.448, "b": 4.54, "c": 7.758, "alpha": 91.46, "beta": 103.33, "gamma": 97.55}, "sites": [["Ni", "2i", 0.2509, 0.1274, 0.2897], ["Pd", "2i", 0.2494, 0.121, 0.6246], ["Pd", "2i", 0.2508, 0.6234, 0.1271], ["Cu", "2i", 0.2486, 0.1168, 0.961], ["Cu", "2i", 0.2492, 0.6325, 0.7898], ["Cu", "2i", 0.2514, 0.6156, 0.4607]], "relaxed_in": "r²SCAN", "starting_structure": "a calculated one from the Alexandria database"}, "values": {"magnetic_order": "antiferromagnetic", "kind_of_order_is_decided_in_this_method": false, "net_moment_μB_per_formula_unit": 0.0, "site_moments_μB": {"Ni": [0.75, -0.75], "Pd1": [0.09, -0.09], "Pd2": [0.07, -0.07]}, "list_of_orders": [{"order": "the ground state's order (spins opposed in none of the Ni–Ni pairs at 3.81 Å, none at 4.44 Å, none at 4.55 Å, all at 4.57 Å and none at 4.61 Å)", "energy_meV_per_magnetic_atom": -0.9}, {"order": "parallel spins", "energy_meV_per_magnetic_atom": 0}, {"order": "spins opposed in all of the Ni–Ni pairs at 3.81 Å, 1/3 at 4.44 Å, none at 4.55 Å, none at 4.57 Å and all at 4.61 Å", "energy_meV_per_magnetic_atom": 6.2}, {"order": "spins opposed in all of the Ni–Ni pairs at 3.81 Å, 1/3 at 4.44 Å, none at 4.55 Å, all at 4.57 Å and all at 4.61 Å", "energy_meV_per_magnetic_atom": 6.6}]}, "ground_state": {"method": "r²SCAN", "program": "dft", "energy_above_hull_meV_per_atom": 68}, "notes_on_the_results": {"notes": ["By their coarse meshes of k-points, the list's energies can be several meV off.", "The magnetic order is undecided, since the lowest states are too close to rank with confidence. One of them has a net moment of 0.8 μB per formula unit, and the values are for another. Spins are parallel out to 4.54 Å, and opposed in all of the Ni–Ni pairs at 4.58 Å and in none at 4.60 Å. The spins form (001) layers 3.2 to 4.4 Å apart, two up and two down.", "This is the lowest state found from 18 collinear starts. The list's distances and energies, per Ni, are from rougher runs with fewer k-points, on the structure relaxed from parallel spins. With the two compared states relaxed and with the full k-points, this state lies 2.0 meV per Ni below parallel spins. The list leaves out further states, from +9.8 up."]}}